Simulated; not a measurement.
{"formula": "TaMoO4", "space_group": "Cmmm", "property": "orbital make-up of the electronic states", "method": {"name": "r²SCAN+U (U = 2.7 eV on Mo), with Löwdin's projections of the states", "program": "our DFT code", "known_error": "In our tests on eleven compounds of Cr to Ni, VASP's U, which acts on other orbitals than our DFT code's, gave the d states 1 to 9 points more of the valence edge, in one made the lowest empty state another band's, and moved the d states' centre up by up to 0.4 eV and the anion's p down by up to 0.6 in the five where those were compared, while another choice of orbitals often changes a share by 10 to 60% of itself."}, "notes": ["Our DFT code projects the states on free atoms' orbitals, made orthogonal by Löwdin's method, and our own script averages over energy, so counts and shares are approximate.", "A shell's centre is the mean energy of the middle 80% of its filled states, over all its element's atoms, and its marks are the means around their 10% and 90% points. Its count includes its share of the bonds, so a formally empty shell has one too.", "What a shell has below the lowest energy that is counted, as in the 2s bands of N, O and F, is left out, so its count can be short.", "Energies are from the valence-band top, and states are counted down to −12 eV. A shell may have gaps between its marks, so its centre is a mean and needn't be a level. Weight in a distant band can pull a mark far out, and the centre too.", "The U lowers the filled states of the shell that it acts on and raises the empty ones, so these figures depend on its size.", "The shares of the highest filled and the lowest empty state are means over any states that are degenerate with them. Those within 0.3 eV can differ, since a flatter band nearby can outweigh that state.", "The rest of the states lies in shells that aren't named, such as most elements' outer s, or in no orbital, as between the atoms. Most metals' empty p shells aren't projected on, so their neighbours' counts and shares take in part of that weight.", "These states are calculated without spin–orbit coupling, which would split Ta 5d.", "The remaining notes are on the crystal's structure and ground state.", "The gap in r²SCAN+U may be too narrow, but a U on Mo or W can also open a gap in a crystal that is really a metal.", "r²SCAN+U can choose the wrong magnetic order, or give one to a crystal that really has none."], "caution": "The crystal's structure or ground state is in some doubt; see the notes after the results.", "values": {"filled_shells": {"Ta 5d": {"electrons_per_atom": 2.3, "centre_eV": -5.61, "lower_mark_eV": -6.9, "upper_mark_eV": -2.7}, "Mo 4d": {"electrons_per_atom": 4.0, "centre_eV": -2.8, "lower_mark_eV": -6.4, "upper_mark_eV": -0.3}, "O 2p": {"electrons_per_atom": 4.9, "centre_eV": -4.3, "lower_mark_eV": -6.6, "upper_mark_eV": -2.1}}, "shares_within_0.3_eV_of_the_valence_band_top_percent": {"Mo 4d": 56, "O 2p": 40, "Ta 5d": 2, "the rest": 2}, "shares_within_0.3_eV_of_the_conduction_band_bottom_percent": {"Ta 5d": 70, "O 2p": 11, "Mo 4d": 10, "the rest": 9}, "shares_of_the_highest_filled_state_percent": {"Mo 4d": 53, "O 2p": 45, "the rest": 1}, "shares_of_the_lowest_empty_state_percent": {"Ta 5d": 70, "Mo 4d": 14, "O 2p": 6, "the rest": 9}}, "structure": {"cell": {"a": 6.749, "b": 6.831, "c": 3.122}, "sites": [["Ta", "2a", 0, 0, 0], ["Mo", "2c", 0.5, 0, 0.5], ["O", "4g", 0.2895, 0, 0], ["O", "4j", 0, 0.1863, 0.5]], "relaxed_in": "r²SCAN+U (U = 2.7 eV on Mo)", "starting_structure": "a calculated one from the Alexandria database"}, "ground_state": {"method": "r²SCAN+U", "program": "our DFT code", "energy_above_hull_meV_per_atom": 30, "magnetic_order": "antiferromagnetic"}, "notes_on_the_results": {"notes": ["The remaining notes are on the crystal's structure and ground state.", "The crystal lies 30 meV per atom above another structure of this formula, one from our own calculations in space group P-42_1m.", "A U works against bonds between atoms of Mo or W, and favours moments in their place: in our tests with r²SCAN, it removed the pairs of MoO₂'s measured structure, and took the real La₂Mo₂O₇ from 9 to 67 meV per atom above the hull. Here such atoms have moments and lie near enough to bond, so those moments, the structure and any gap may be false, and the crystal may seem more stable than it is."]}, "run_times": {"this_property": ["Our DFT code, r²SCAN+U single point with density of states (12 atoms, 100 k-points, 1,296-point k-mesh for the density of states, spin-polarised): 14 s on 16 vCPUs (AMD EPYC)."]}}